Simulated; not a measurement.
{"formula": "Ag2SeS3", "space_group": "Cc", "property": "lattice thermal conductivity", "of": {"temperature_K": 300}, "method": {"name": "the phonons' Boltzmann equation with three-phonon, four-phonon and isotope scattering, and wave-like tunnelling between branches, on forces from r²SCAN", "program": "The DFT code, phono3py 4.13 and FourPhonon 1.3, with our own scripts for the force constants", "known_error": "In our tests near 300 K, some in PBEsol, crystals that were too anharmonic for this method or had imaginary modes came out at 0.3 to 4 times the measured value."}, "notes": ["The crystal is taken as perfectly ordered, and any mixing of its elements on one kind of site, as in a solid solution, would usually lower the conductivity, and greatly if their masses differ widely.", "An element's sites are numbered in the order in which the structure lists them.", "Wavevectors q are in the reciprocal axes of the conventional cell.", "The remaining notes are on the crystal's structure and ground state.", "r²SCAN puts Cu's and Ag's filled d levels too high, so such a compound's gap is typically 0.6 to 1.1 eV too narrow, and can close."], "caution": "Some of these results are doubtful; see the notes after them.", "values": {"conductivity_W_per_m_K": null}, "structure": {"cell": {"a": 6.632, "b": 11.277, "c": 7.858, "beta": 113.17}, "sites": [["Ag", "4a", 0, 0.0313, 0], ["Ag", "4a", 0.0461, 0.3007, 0.5504], ["Se", "4a", 0.0262, 0.36, 0.0594], ["S", "4a", 0.3929, 0.3785, 0.1849], ["S", "4a", 0.4215, 0.0173, 0.1646], ["S", "4a", 0.4692, 0.2845, 0.7267]], "relaxed_in": "r²SCAN", "starting_structure": "a calculated one from the Alexandria database"}, "ground_state": {"method": "r²SCAN", "program": "dft", "energy_above_hull_meV_per_atom": 71, "magnetic_order": "none"}, "notes_on_the_results": {"notes": ["The conductivity isn't settled, since at 300 K the calculated widths of its phonons are on average 10.1% of their frequencies, and we trust this perturbation theory only up to 8%. The fitted force constants give no imaginary phonon.", "The solution itself came to 0.40 W/(m K), as a mean over directions. That and the figures below may be far off, and count as no values. In our tests, crystals that were too anharmonic mostly came out at 0.4 to 0.9 times their measured conductivities, but CuI at 4 times. The force constants were fitted to the forces in 142 randomly displaced supercells, with Born charges found by perturbation theory with r²SCAN.", "By direction, the solution came to 0.48 W/(m K) along a, 0.38 along b and 0.40 along c, and its principal values are 0.30, 0.38 and 0.51. The lowest lies 21° from the normal to a and b.", "The heat capacity is 1.72 MJ/(m³ K). In displacements as large as classical thermal motion's, the cubic forces are 25% of the harmonic ones. The strongest bonds set that figure, which says little of a loosely held atom. Over all the modes, most of which carry little heat, the phonons' widths are on average 10.1% of their frequencies. Four-phonon collisions make 28% of the scattering of those that carry the heat.", "Half of the heat is carried by phonons below 19 cm⁻¹, and nine tenths below 58, in a spectrum that reaches 389 and whose widest gap runs from 261 to 303. Half is carried by free paths of over 13 nm, in modes that hold 0.28% of the heat capacity. Half is carried by phonons that are faster than 1.5 km/s, and half by those that live longer than 7.9 ps. These medians follow whichever modes still carry the heat, so more scattering can raise them.", "By frequency, in steps of 20 cm⁻¹ from zero, the shares of the heat are 57, 29, 5, 1, 0, 1, 0, 0, 1 and 0%, with 5% above 200. By branch, counted from the lowest at each wavevector, the first 6 carry 31, 31, 22, 2, 1 and 1%, and the other 30 together 13%.", "These are the 8 modes with the largest shares of the heat on this mesh of 810 wavevectors, each with its number of equivalent wavevectors, its frequency, speed and lifetime, and their joint share: branch 3 at q = (0, 0, 1/9), ×2, 14 cm⁻¹, 2.7 km/s, 32 ps, 5.8%; branch 1 at q = (1/9, 0, −1/9), ×2, 11 cm⁻¹, 1.8 km/s, 37 ps, 3.2%; branch 3 at q = (1/9, 0, −1/9), ×2, 19 cm⁻¹, 2.8 km/s, 13 ps, 3.1%; branch 2 at q = (0, 1/5, 1/9), ×4, 13 cm⁻¹, 1.6 km/s, 23 ps, 3.1%; branch 3 at q = (0, 1/5, 0), ×2, 20 cm⁻¹, 2.9 km/s, 10 ps, 2.6%; branch 2 at q = (0, 1/5, 0), ×2, 12 cm⁻¹, 2.0 km/s, 20 ps, 2.4%; branch 2 at q = (1/9, 0, −1/9), ×2, 12 cm⁻¹, 1.8 km/s, 24 ps, 2.3%; branch 3 at q = (1/9, 0, 0), ×2, 21 cm⁻¹, 3.1 km/s, 7.4 ps, 2.1%. The modes nearest Γ also stand for the longer waves that the mesh misses, so their shares, and those of the lowest frequencies, depend on the mesh. The four-phonon rates are sampled at random, so the lifetime and share of a mode that is scattered mostly that way can be far off.", "It would be 28% higher without four-phonon scattering, the same with one isotope of each element, and the same by relaxation times, which treat every collision as resisting the flow. Tunnelling between modes gives 40% of it, or 0.16 W/(m K), which is left out of the shares of the heat above. Our own correction for the longest sound waves, which phono3py's mesh samples poorly, gives 11% of the conductivity. In grains of 100 nm, whose walls scatter every phonon, it is 0.35 W/(m K), or 87% as much. That includes 0.16 W/(m K) of tunnelling, which was calculated again with the walls' scattering added to the modes' widths. Of the heat in those grains, tunnelling aside, half is carried below 20 cm⁻¹ and nine tenths below 86, and the lowest three branches carry 79%. With tunnelling, the conductivity within such a grain is 0.43 W/(m K) along a, 0.35 along b and 0.34 along c. Tunnelling isn't calculated again for the mean values without four-phonon scattering and with one isotope of each element, but is held at 0.16 W/(m K).", "By the fitted force constants, the lowest optical mode at Γ is 33 cm⁻¹, with 79% of its kinetic energy on Ag (45% on Ag2 and 35% on Ag1) and 11% on S; and the lowest mode of the waves that double the cell, at q = (0, 0, 1/2), is 23 cm⁻¹, with 69% of its kinetic energy on Ag (35% on Ag1 and 34% on Ag2), 17% on S and 15% on Se. Under 40 cm⁻¹ the fit can be off by tens of cm⁻¹, and can hide a weak instability. A mode can be low because its atoms are heavy, so these shares needn't show which atom is held most loosely.", "At 300 K its phonons are strongly damped. Heat then also shifts their frequencies, which is left out, and can change the value by a third or more.", "A separate calculation of its harmonic spectrum, by frozen waves, found no imaginary mode at its own wavevectors."]}, "run_times": {"this_property": ["Drawing of randomly displaced supercells: 2 s on 4 vCPUs (AMD EPYC).", "r²SCAN single point, 124 runs: from 8 s (48 atoms, 6 k-points) to 40 s (60 atoms, 12 k-points) on 16 vCPUs (Intel Xeon), summing to 40 min.", "r²SCAN single point, 22 runs (36 atoms): from 22 s to 48 s (both of those: 9 k-points) on 4 vCPUs (Intel Xeon), summing to 14 min.", "r²SCAN DFPT permittivity and Born charges with their ground state (12 atoms, 63 k-points, further k-points of its own for the field's response): 60 s on 16 vCPUs (Intel Xeon).", "phono3py and FourPhonon, phonon Boltzmann transport with three-phonon scattering and randomly sampled four-phonon processes, after a fit of force constants to given forces (12 atoms, 810 three-phonon q-points): 8.1 min on 16 vCPUs (AMD EPYC).", "Together these used 14 vCPU-hours."]}}